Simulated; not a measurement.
{"formula": "Ni3Se4", "space_group": "C2/m", "property": "optical response and colour of a metal", "method": {"name": "r²SCAN", "program": "dft", "known_error": "In our tests on 21 metals, its reflectance near 633 nm missed the measured one by 4 percentage points in the median, but by 19 to 28 in copper, TiN and AuAl₂, and in an earlier test by 38 in VN."}, "notes": ["The spectrum is that of independent particles, without local fields or spin–orbit coupling. The free electrons' damping isn't calculated, but taken as 0.1 eV. The transitions between bands are smeared by 0.1 eV, and their lifetimes, which would smooth peaks and dips, are left out.", "A reflectance is a flat surface's at normal incidence, and the colour is that of its mirror reflection in daylight. They and ε are means over polarisations. The film is free-standing and has that mean ε, and the sunlight is AM1.5G. The sphere is far smaller than the wavelength, and a value for a range is a mean over photon energy.", "These are the figures of the magnetic order that is given, and can change much with that order. The plasma energy and colour can be far off if the moments are false.", "The lowest plasmon is taken as the first energy at which ε₁ rises through zero with an ε₂ under 2, or under 5 if that zero is sharp. The strongest peak of energy loss can lie far higher. Over 8 eV ε₁ often grazes zero, so the plasmon can be many eV wide, and another zero could have counted. Its energy hasn't been tested against measurement.", "The remaining notes are on the crystal's structure and ground state.", "A real form can lie above another if it is made at high pressure or temperature. DFT can also misrank two forms, as r²SCAN puts rutile above anatase, and hcp Co above bcc.", "Without a U, r²SCAN can turn an insulating sulfide or selenide with moments into a metal, as r²SCAN did GaV₄S₈ in our tests, though most such metals had no gap in HSE06 either.", "r²SCAN can give a metal moments that are too large, or that the real one lacks, and can choose the wrong order."], "values": {"unscreened_plasma_energy_of_free_electrons_eV": 3.38, "least_unscreened_plasma_energy_over_polarisations_eV": 3.22, "polarisation_of_plasmon_and_onset": "in the direction in which the crystal conducts best", "lowest_plasmon_eV": 21.48, "interband_onset_eV": null, "reflectance_percent": {"450 nm": 51, "550 nm": 60, "633 nm": 64, "650 nm": 64}, "permittivity_at_633_nm": {"ε1": -8.9, "ε2": 19}, "interband_ε2": {"0.5 eV": 67, "0.75 eV": 38, "1 eV": 32, "1.25 eV": 30, "1.5 eV": 29, "2 eV": 18, "3 eV": 7.4, "5 eV": 5.1}, "plasmonic_quality_−ε1/ε2_at_633_nm": 0.46, "colour_CIELAB": {"L*": 82, "a*": -1, "b*": 9, "C*": 9}, "sunlight_absorbed_by_an_opaque_piece_percent": 40, "daylight_through_a_10_nm_film_percent": 29, "width_of_hyperbolic_range_eV": 0.0, "absorption_of_a_small_sphere_in_water_um2_per_um3": {"400 to 700 nm": 24, "700 to 1350 nm": 4.8}, "mean_interband_ε2_from_800_to_2500_nm": 36}, "structure": {"cell": {"a": 12.334, "b": 3.637, "c": 6.22, "beta": 121.59}, "sites": [["Ni", "2a", 0, 0, 0], ["Ni", "4i", 0.2598, 0, 0.2464], ["Se", "4i", 0.1218, 0, 0.7851], ["Se", "4i", 0.3663, 0, 0.7075]], "relaxed_in": "r²SCAN", "starting_structure": "a measured one from the Crystallography Open Database"}, "ground_state": {"method": "r²SCAN", "program": "dft", "energy_above_hull_meV_per_atom": 40, "magnetic_order": "ferrimagnetic"}, "notes_on_the_results": {"notes": ["The free electrons' plasma energy is 3.38 eV (3.6 perpendicular to the bc plane, 3.3 along c and 3.2 along b). The plasmon is given for light polarised in the direction in which the crystal conducts best. That polarisation's ε₁ first rises through zero at 3.34 eV, but with an ε₂ of 6.7 that is too damped to count as a plasmon. The lowest zero that is sharp, or has little loss, is the plasmon at 21.48 eV.", "For light polarised in the direction in which the crystal conducts best, the ε₂ of the transitions between bands is already over 1 at 0.3 eV, the lowest energy that is looked at, so no onset is given. A clear window, in which it stays under 1 just above the plasmon, is looked for only where the plasmon lies under 5 eV.", "At 633 nm, depending on the polarisation, the reflectance runs from 61 to 68%, a contrast of 7 points.", "The absorption of a small sphere of it in water has no strong, clear peak between 0.5 and 5 eV, but rises to 66 μm² per μm³ by 5 eV. The sphere's plasmon needs ε₁ near −3.5 and a small ε₂.", "From 3.33 eV to 6.13 eV, ε₁ is negative for one polarisation and positive for another, and that is the widest of several such stretches. But to count as hyperbolic it has to be larger in size than ε₂ in both, and no such range is 0.05 eV wide. Within that stretch it comes nearest at 5.56 eV, where ε is −1.2 + 4.1i nearly perpendicular to the bc plane and 1.5 + 4.3i along b.", "The remaining notes are on the crystal's structure and ground state.", "The crystal lies 40 meV per atom above another structure of this formula, one from the Materials Project in space group Fd-3m."]}, "run_times": {"this_property": ["r²SCAN single point with independent-particle optics (7 atoms, 768 k-points, 51 empty bands, spin-polarised): 87 min on 16 vCPUs (AMD EPYC)."]}}